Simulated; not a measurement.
{"material": "ScSn₂ on AlGaSb₂(001)", "family": "metallic compounds on III–V and II–VI semiconductors", "design": {"semiconductor": "AlGaSb2", "face": "(001)", "contact": "ScSn2"}, "name": "ScSn₂ on AlGaSb₂(001)", "semiconductor": "AlGaSb2", "semiconductor_face": "(001)", "contact": "ScSn2", "contact_structure": "relaxed from COD 2003934", "contact_space_group": "I4_1/amd", "spin": "none, so any magnetic order is left out", "terminating_element": null, "segregated_element": null, "method": "Periodic cells of alternating semiconductor and contact, each with two interfaces and its own orientation of the contact, which takes the strain. The learned potential PET-MAD chose each cell's endings and arrangement. Our DFT code then relaxed all but the semiconductor's middle in r²SCAN (PAW, 480 eV). A barrier joins r²SCAN's Fermi level to the bulk's HSE06 band edges through the electrostatic potential in that middle, with spin–orbit coupling in the valence edge. It and the interface energy are means of the cell's two interfaces. The interface energy is against the bulk semiconductor and the strained contact, whose strain energy is the learned potential's, at the chemical potentials given, which are in the middle of any range that is left free, and against the pure element for any added atoms. That with no reservoir has each cell at the potentials that favour it least, of those that the two crystals allow with the difference between the two mixed elements held as given. A relaxation has settled once its forces are under 0.12 eV/Å and the next step promises under 0.03 eV, or once they are under 0.35 eV/Å and two steps have gained under 0.03 eV.", "check_against_measurements": {"summary": "This method failed its comparison with measurements on such contacts. Against 47 published barriers of cleanly laid contacts on III–V crystals, nearly all pure metals and two on an antimony-covered face, it was 0.30 eV off (root mean square), and 0.19 eV too low on average. The difference between two contacts on one crystal was 0.22 eV off, which is worse than the 0.17 eV of predicting none, though the difference between two semiconductors under one metal did beat that. These compounds, the ordered alloys and interface energies are unchecked. So these values are this method's, and aren't known to be a real contact's.", "properties": {}}, "notes": ["every interface is clean and at 0 K; the search lets the outer 3 to 4 Å of each crystal mix, which for a reactive metal can take up most or all of the contact, as that may be only 11 Å thick", "the search is short and can miss the lowest arrangement, and the barriers have no image lowering or band bending", "the k-mesh is shifted to leave out the zone's centre, so states at a band's very edge aren't sampled; a negative barrier means that the Fermi level lies in the band, and its size is rough", "VASP supplied the band edges' small steps from the k-mesh to the true extrema, and the spin–orbit shift", "the two mixed elements' chemical potentials differ as the energies of formation of AlSb and GaSb do, or as nearly as the contact allows", "AlGaSb₂ is an ordered crystal, which stands for the alloy with equal parts", "a parent compound's calculated gap is 0.2 to 0.4 eV too narrow, so this crystal's is probably narrower than the real alloy's"], "caution": "Some of these results are doubtful; see the notes after them.", "electron_barrier_eV": -0.0, "hole_barrier_eV": 0.85, "hse06_band_gap_eV": 0.85, "interface_energy_J_per_m2": -0.04, "interface_energy_with_no_reservoir_J_per_m2": 0.78, "values_are": "means over the cells", "cells_without_a_result": 0, "barrier_standard_error_eV": 0.14, "barrier_standard_error_is": "from the 0.14 eV by which such a contact's cells usually scatter", "chemical_potentials_against_the_elements_eV": {"Al": -0.3, "Ga": -0.23, "Sb": -0.23, "Sc": -0.85, "Sn": -0.43}, "cells": [{"contact_face": "(001)", "contact_strains_percent": [2.8, 2.8], "area_angstrom2": 38.0, "formula": "Al8Ga8Sb18Sc18Sn28", "electron_barrier_eV": -0.0, "hole_barrier_eV": 0.85, "interface_energy_J_per_m2": -0.04, "k_mesh": [4, 4, 1], "largest_force_eV_per_angstrom": 0.076, "relaxation_settled": true, "thickest_mixed_layer_angstrom": 0.1, "contact_atoms": 46, "contact_atoms_over_3.6_angstrom_from_the_semiconductors": 36, "structure_from_the_learned_potential": {"lattice_angstrom": [[4.358, 4.358, 0.0], [-4.358, 4.358, 0.0], [-0.003, 4.31, 55.22]], "species": ["Sc", "Sc", "Sn", "Sn", "Sn", "Sn", "Sc", "Sc", "Sc", "Sb", "Sb", "Al", "Al", "Sb", "Sb", "Ga", "Ga", "Sb", "Sb", "Al", "Al", "Sb", "Sb", "Ga", "Ga", "Sb", "Sb", "Al", "Al", "Sb", "Sb", "Ga", "Ga", "Sb", "Sb", "Al", "Al", "Sb", "Sb", "Ga", "Ga", "Sc", "Sb", "Sb", "Sc", "Sc", "Sn", "Sn", "Sn", "Sn", "Sc", "Sc", "Sn", "Sn", "Sn", "Sn", "Sc", "Sc", "Sn", "Sn", "Sn", "Sn", "Sc", "Sc", "Sn", "Sn", "Sn", "Sn", "Sc", "Sc", "Sn", "Sn", "Sn", "Sn", "Sc", "Sc", "Sn", "Sn", "Sn", "Sn"], "cartesian_positions_angstrom": [[0.008, 2.186, -17.631], [0.011, 6.544, -17.619], [-2.17, 4.365, -17.049], [2.188, 4.363, -17.05], [2.069, 2.183, -15.012], [-2.05, 2.184, -15.012], [0.008, 8.536, -14.717], [0.01, 4.543, -14.714], [0.004, 2.182, -12.519], [2.186, 4.363, -12.412], [-2.171, 4.368, -12.414], [-2.054, 6.546, -10.76], [2.058, 6.546, -10.765], [-0.0, 2.181, -9.292], [0.003, 6.542, -9.144], [-0.0, 0.041, -7.677], [-0.0, 4.324, -7.678], [2.179, 4.358, -6.152], [-2.179, 4.358, -6.152], [2.179, 2.179, -4.608], [2.179, 6.537, -4.608], [0.0, 6.537, -3.064], [0.0, 2.179, -3.064], [0.0, 0.0, -1.532], [0.0, 4.358, -1.532], [2.179, 4.358, 0.0], [-2.179, 4.358, 0.0], [2.179, 2.179, 1.544], [2.179, 6.537, 1.544], [0.0, 6.537, 3.088], [0.0, 2.179, 3.088], [0.0, 0.0, 4.62], [0.0, 4.358, 4.62], [2.179, 4.358, 6.152], [-2.179, 4.358, 6.152], [2.205, 2.179, 7.678], [2.14, 6.538, 7.677], [-0.008, 2.171, 9.172], [-0.006, 6.531, 9.271], [-0.005, 4.223, 10.779], [-0.003, 0.123, 10.783], [-0.004, 6.535, 12.401], [2.173, 4.35, 12.431], [-2.181, 4.353, 12.431], [-2.033, 2.165, 14.674], [2.03, 2.164, 14.677], [-0.0, 4.443, 14.96], [-0.002, 8.607, 14.96], [-2.181, 4.337, 17.01], [2.176, 4.337, 17.012], [-0.003, 2.155, 17.562], [-0.003, 6.515, 17.571], [-2.192, 6.512, 19.91], [2.193, 6.512, 19.91], [0.002, 8.679, 19.895], [0.002, 4.347, 19.894], [-2.174, 4.332, 22.247], [2.184, 4.332, 22.248], [0.004, 2.152, 22.724], [0.004, 6.51, 22.724], [0.001, 8.688, 24.753], [0.001, 4.329, 24.753], [-2.178, 6.506, 25.236], [2.18, 6.507, 25.236], [-2.174, 4.328, 27.582], [2.184, 4.328, 27.582], [0.001, 2.151, 27.588], [0.001, 6.509, 27.588], [0.001, 4.329, 29.933], [0.001, 8.686, 29.933], [2.178, 6.51, 30.418], [-2.18, 6.51, 30.419], [-0.002, 2.146, 32.447], [-0.002, 6.505, 32.449], [-2.181, 4.326, 32.917], [2.177, 4.326, 32.917], [0.001, 4.305, 35.249], [0.001, 8.689, 35.249], [2.17, 6.498, 35.281], [-2.165, 6.498, 35.28]]}, "structure_relaxed_in_r2scan": {"lattice_angstrom": [[4.358, 4.358, 0.0], [-4.358, 4.358, 0.0], [-0.01, 4.32, 55.148]], "species": ["Sc", "Sc", "Sn", "Sn", "Sn", "Sn", "Sc", "Sc", "Sc", "Sb", "Sb", "Al", "Al", "Sb", "Sb", "Ga", "Ga", "Sb", "Sb", "Al", "Al", "Sb", "Sb", "Ga", "Ga", "Sb", "Sb", "Al", "Al", "Sb", "Sb", "Ga", "Ga", "Sb", "Sb", "Al", "Al", "Sb", "Sb", "Ga", "Ga", "Sc", "Sb", "Sb", "Sc", "Sc", "Sn", "Sn", "Sn", "Sn", "Sc", "Sc", "Sn", "Sn", "Sn", "Sn", "Sc", "Sc", "Sn", "Sn", "Sn", "Sn", "Sc", "Sc", "Sn", "Sn", "Sn", "Sn", "Sc", "Sc", "Sn", "Sn", "Sn", "Sn", "Sc", "Sc", "Sn", "Sn", "Sn", "Sn"], "cartesian_positions_angstrom": [[0.009, 2.183, -17.605], [0.008, 6.541, -17.623], [-2.171, 4.361, -17.113], [2.188, 4.361, -17.113], [2.102, 2.182, -15.028], [-2.087, 2.182, -15.028], [0.008, 8.556, -14.694], [0.008, 4.523, -14.693], [0.005, 2.181, -12.484], [2.185, 4.361, -12.424], [-2.173, 4.362, -12.424], [-2.01, 6.541, -10.762], [2.016, 6.541, -10.765], [0.002, 2.181, -9.312], [0.003, 6.539, -9.099], [0.0, 0.06, -7.678], [0.0, 4.301, -7.678], [2.179, 4.358, -6.152], [-2.179, 4.358, -6.152], [2.179, 2.179, -4.608], [2.179, 6.537, -4.608], [0.0, 6.537, -3.064], [0.0, 2.179, -3.064], [0.0, 0.0, -1.532], [0.0, 4.358, -1.532], [2.179, 4.358, 0.0], [-2.179, 4.358, 0.0], [2.179, 2.179, 1.544], [2.179, 6.537, 1.544], [0.0, 6.537, 3.088], [0.0, 2.179, 3.088], [0.0, 0.0, 4.62], [0.0, 4.358, 4.62], [2.179, 4.358, 6.152], [-2.179, 4.358, 6.152], [2.22, 2.178, 7.688], [2.134, 6.537, 7.688], [-0.002, 2.174, 9.152], [-0.002, 6.533, 9.289], [-0.003, 4.183, 10.801], [-0.003, 0.164, 10.803], [-0.002, 6.53, 12.337], [2.176, 4.348, 12.461], [-2.181, 4.349, 12.461], [-2.075, 2.165, 14.669], [2.074, 2.165, 14.67], [-0.002, 4.394, 15.017], [-0.002, 8.652, 15.018], [-2.18, 4.339, 17.114], [2.177, 4.34, 17.114], [-0.001, 2.16, 17.598], [-0.001, 6.518, 17.582], [-2.163, 6.514, 19.897], [2.167, 6.516, 19.897], [0.001, 8.705, 19.904], [0.002, 4.326, 19.905], [-2.178, 4.332, 22.19], [2.18, 4.332, 22.19], [0.001, 2.152, 22.72], [0.001, 6.51, 22.731], [0.0, 8.684, 24.743], [0.0, 4.335, 24.743], [-2.183, 6.509, 25.28], [2.185, 6.509, 25.279], [-2.178, 4.329, 27.576], [2.18, 4.329, 27.576], [0.002, 2.148, 27.574], [0.002, 6.507, 27.573], [0.001, 4.321, 29.864], [0.001, 8.69, 29.864], [2.175, 6.505, 30.411], [-2.174, 6.505, 30.411], [0.0, 2.145, 32.433], [0.001, 6.504, 32.418], [-2.178, 4.324, 32.952], [2.18, 4.324, 32.952], [0.001, 4.34, 35.246], [0.003, 8.671, 35.246], [2.187, 6.504, 35.233], [-2.185, 6.506, 35.233]]}}], "notes_on_the_results": {"notes": ["in cell 1 the two interfaces together are rich in the semiconductor's anions, as the search could choose among a face's endings and add atoms; a real contact with fewer to draw on could have another barrier", "at electron barriers under 0.15 eV the Fermi level is inside r²SCAN's own conduction band, whose electrons may hold the barrier up", "a negative interface energy may mean that the two crystals gain by reacting, or may come from where a free chemical potential was put in its range. The barrier is that of the arrangements found, and another search could give a different one", "the search could add or remove atoms at the chemical potentials given, as if from a reservoir, and the interface energy includes what that gained; had the two crystals been their only source, with pure elements left over or the alloy's proportions shifted, the same cells would give 0.78 J/m², or less if those elements reacted in turn", "along (001) this ordered alloy is a stack of pure planes, and the search tried only three of each face's four endings, so which parent compound's layer meets the contact, and a surplus of up to a plane, may come from that limit or from only a slight preference"]}, "run_times": ["structure search with the learned potential PET-MAD (80 atoms): 374 s on 16 vCPUs (AMD EPYC).", "r²SCAN relaxation in our DFT code (80 atoms): 79 s on 16 vCPUs (AMD EPYC).", "r²SCAN single point in our DFT code (80 atoms): 308 s on 16 vCPUs (AMD EPYC)."]}